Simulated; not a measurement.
{"formula": "Ca2Ir2Si2B", "space_group": "C2/m", "property": "relaxed structure and formation energy", "method": {"name": "r²SCAN", "program": "dft", "known_error": "On alloys and other crystals with few anions or none in our tests, it missed measured formation enthalpies by 0.05 eV per atom and volumes by 1.5% on average. Its competing phases and elements may have used one too. Put on one zero, their energies agreed within 0.13 meV per atom in nine of ten, but about one magnetic run in fifty ended in another state."}, "notes": ["A learned potential took the relaxation's first steps, and DFT finished it. No distortion of lower symmetry was looked for, except any that an order of spins or orbitals brings, so the crystal may be unstable against one.", "The values with spin–orbit coupling rest on a further run, with no atom moved. All the others leave it out.", "The hull is built from a list of measured and predicted phases of these elements, in the same method. Most of those were relaxed by a learned potential and then loosely by DFT, which in a few left the potential's cell as it was.", "In our tests the cohesive energies of 22 transition metals missed by 0.4 eV per atom on average, and a compound carries its elements' errors in proportion.", "The states at the Fermi level are averaged over about 0.1 eV.", "Our list of phases has no other structure of this formula, so none was compared."], "values": {"formation_energy_eV_per_atom": -0.866, "energy_above_hull_meV_per_atom": 0, "cohesive_energy_eV_per_atom": 5.71, "band_gap_eV": 0.0, "states_at_fermi_level_per_eV_per_atom": 0.21, "unenhanced_sommerfeld_coefficient_mJ_per_K2_per_mol_of_atoms": 0.51, "density_g_per_cm3": 7.12, "volume_Å3_per_atom": 17.7, "magnetic_order": "none", "formation_energy_with_spin_orbit_eV_per_atom": -0.857, "band_gap_with_spin_orbit_eV": 0.0, "states_at_fermi_level_with_spin_orbit_per_eV_per_atom": 0.22, "dimensions_of_bonding": 3, "is_polar": false, "nearest_neighbours_Å": {"Ir–B": 1.93, "Ir–Si": 2.39, "Ca–B": 2.72}, "neighbours": {"Ca": "2 B at 2.72 Å (100° apart), 5 Si (4 at 3.17 and 1 at 3.19 Å) and 6 Ir at 3.20 to 3.45 Å [1 more Si at 3.67 Å]", "Ir": "1 B at 1.93 Å, 3 Si (1 at 2.39 and 2 at 2.41 Å), 2 Ir at 2.99 Å and 6 Ca at 3.20 to 3.45 Å", "Si": "3 Ir (1 at 2.39 and 2 at 2.41 Å), 1 Si at 2.64 Å and 5 Ca (4 at 3.17 and 1 at 3.19 Å) [1 more Ca at 3.67 Å]", "B": "2 Ir at 1.93 Å (180° apart) and 4 Ca at 2.72 Å [BIr₂Ca₄ octahedron, uneven bonds, angles 80 to 100°]"}, "shortest_distances_of_other_pairs_Å": {"Ca–Ca": 3.51}, "lowest_mixture_of_other_formulas": [{"formula": "Ca3Ir4Si4", "space_group": "I-43m", "share_of_atoms": 0.655, "formation_energy_eV_per_atom": -0.969, "structure_is_from": "the Materials Project"}, {"formula": "CaB4", "space_group": "P4/mbm", "share_of_atoms": 0.179, "formation_energy_eV_per_atom": -0.466, "structure_is_from": "the Materials Project"}, {"formula": "Ca3Ir2Si2", "space_group": "Pbcm", "share_of_atoms": 0.167, "formation_energy_eV_per_atom": -0.819, "structure_is_from": "Alexandria"}], "energy_above_that_mixture_meV_per_atom": -12}, "structure": {"cell": {"a": 10.811, "b": 4.167, "c": 7.121, "beta": 129.41}, "sites": [["Ca", "4i", 0.4308, 0, 0.1657], ["Ir", "4i", 0.2092, 0, 0.3181], ["Si", "4i", 0.1512, 0, 0.5915], ["B", "2a", 0, 0, 0]], "relaxed_in": "r²SCAN", "before_relaxation": {"source": "a calculated one from the Alexandria database", "space_group": "C2/m", "cell": {"a": 10.845, "b": 4.194, "c": 7.147, "beta": 129.26}, "sites": [["Ca", "4i", 0.4305, 0, 0.1651], ["Ir", "4i", 0.2099, 0, 0.3185], ["Si", "4i", 0.1502, 0, 0.592], ["B", "2a", 0, 0, 0]]}}, "notes_on_the_results": {"notes": ["The formation energy is relative to fcc Ca, fcc Ir, diamond Si and α-rhombohedral B.", "The relaxed crystal is itself among the listed phases, one from Alexandria.", "No moments survive from a start with parallel spins."]}, "run_times": {"relaxation_and_ground_state": ["The learned potential PET-MAD, first guess at the structure, which DFT may not use (7 atoms): 10 s on 4 vCPUs (Intel Xeon).", "r²SCAN single point, 3 runs (7 atoms): from 13 s (288 k-points, light settings) to 16 s (80 k-points, spin-polarised) on 4 vCPUs (AMD EPYC), summing to 44 s.", "r²SCAN single point (7 atoms, 720 k-points): 7 s on 16 vCPUs (AMD EPYC).", "r²SCAN relaxation (7 atoms, 360 k-points, 6 steps): 13 s on 16 vCPUs (AMD EPYC).", "r²SCAN single point with band energies (7 atoms, 360 k-points, bands at 477 k-points): 30 s on 16 vCPUs (Intel Xeon).", "r²SCAN single point with density of states (7 atoms, 144 k-points, 1,152-point k-mesh for the density of states): 15 s on 16 vCPUs (AMD EPYC).", "r²SCAN+SOC single point with density of states (7 atoms, 144 k-points, 1,152-point k-mesh for the density of states): 29 s on 16 vCPUs (AMD EPYC).", "Together these used 29 vCPU-minutes."]}}